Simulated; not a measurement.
{"formula": "BaSrGa4O8", "space_group": "Imm2", "property": "spontaneous polarisation and its reversal", "method": {"name": "r²SCAN, by the Berry phase along a path from a relaxed non-polar structure, at 0 K", "program": "The DFT code, with our own scripts for that structure, the path, the branch and the barrier", "known_error": "In our tests on 22 ferroelectric phases, the polarisation at 0 K was typically 28% from the one measured at finite temperature and usually too high, by half or more in all five with barriers under 5 meV per atom. At worst it was 6.6 times the measured one in SrBi₂Ta₂O₉ and 3.5 times in Sn₂P₂S₆, or 1.9 and 2.3 times other published values, which we took up only after seeing those misses. No measurement tests the barrier or the field."}, "notes": ["The polarisation is the change from the reference, a non-polar structure halfway to the reversed crystal, on the one branch that the Berry phase follows over 7 points of a path from there to the crystal, which are interpolated and not relaxed. It is the charge that this route carries, and one that moves other atoms, or turns whole molecules, can give another size or the opposite sign.", "The reference was relaxed with its symmetry held, and is given with its own axes, origin and order of sites.", "The shifts of the crystal's sites run from the reference to the crystal, and are measured from the mean of the O atoms.", "The reference is the top of the path. Another route could be easier.", "The ideal field comes from the path's steepest slope of the energy against the polarisation, with the whole crystal turning over at once. Real crystals switch at far lower fields, by moving the walls between domains, if they don't break down first.", "Of three far references that were found, DFT was given only the two that a learned potential, PET-OMat, chose after relaxing each itself. No value here is the potential's.", "The remaining notes are on the crystal's structure and ground state.", "The gap in r²SCAN is typically 20 to 30% too narrow, by our tests."], "caution": "Some of these results are doubtful; see the notes after them.", "structure": {"cell": {"a": 8.446, "b": 9.281, "c": 5.239}, "sites": [["Ba", "2a", 0, 0, 0], ["Sr", "2b", 0, 0.5, 0.4354], ["Ga", "8e", 0.2068, 0.3324, 0.9613], ["O", "4c", 0.2026, 0, 0.5822], ["O", "4d", 0, 0.3223, 0.0701], ["O", "8e", 0.2131, 0.3319, 0.6098]], "relaxed_in": "r²SCAN", "starting_structure": "a calculated one, made by putting other elements into a structure from the Materials Project or the Crystallography Open Database and relaxing it with the learned potential PET-OMat"}, "values": {"spontaneous_polarisation_μC_per_cm2": 84.9, "switching_barrier_upper_bound_meV_per_atom": 97.8, "polar_well_depth_upper_bound_meV_per_atom": 97.8, "ideal_switching_field_upper_bound_MV_per_cm": 31.7, "its_components_along_the_axes_μC_per_cm2": {"c": -85.0}, "quanta_between_branches_μC_per_cm2": {"c": 40.9}, "shifts_along_the_polarisation_Å": {"Ba": 0.49, "Sr": 0.83, "Ga": 0.69, "O1": 0.06, "O2": 0.12, "O3": -0.09}, "reference_band_gap_eV": 3.39, "reference_energy_above_the_crystal_meV_per_atom": 97.8, "reference_structure": {"space_group": "Immm", "cell": {"a": 4.219, "b": 8.814, "c": 10.295}, "sites": [["Ba", "2a", 0, 0, 0], ["Sr", "2d", 0.5, 0, 0.5], ["Ga", "8l", 0, 0.2066, 0.3403], ["O", "4h", 0, 0.3067, 0.5], ["O", "4i", 0, 0, 0.3603], ["O", "8l", 0, 0.2745, 0.1709]]}}, "ground_state": {"method": "r²SCAN", "program": "dft", "energy_above_hull_meV_per_atom": 0, "magnetic_order": "none"}, "notes_on_the_results": {"notes": ["The path has a gap at every point that was calculated.", "The search went on to far references, which take a large shear, or a shift of over 1.2 Å for some atom or 0.56 Å as a root mean square. Their paths' values are printed only for comparison, since a real crystal may well not switch by so long a route.", "A far one, in space group I-4m2, lies 98.8 meV per atom above the crystal. Its unrelaxed path's barrier is 179 meV per atom, and it carries 23.6 μC/cm².", "A far one, in space group C2/m, lies 198 meV per atom above the crystal. Its unrelaxed path's barrier is 216 meV per atom, and it carries 37.7 μC/cm²."]}, "run_times": {"this_property": ["r²SCAN relaxation, 5 runs (14 atoms): from 12 s (72 k-points, 2 steps) to 32 s (45 k-points, 9 steps) on 4 vCPUs (AMD EPYC), summing to 1.9 min.", "r²SCAN relaxation (14 atoms, 50 k-points, 2 steps): 6 s on 16 vCPUs (AMD EPYC).", "r²SCAN single point, 3 runs (14 atoms): from 20 s (160 k-points) to 26 s (200 k-points) on 4 vCPUs (AMD EPYC), summing to 71 s.", "r²SCAN single point with band energies, 5 runs (14 atoms): from 13 s (45 k-points, bands at 12 k-points) to 28 s (50 k-points, bands at 26 k-points) on 4 vCPUs (AMD EPYC), summing to 99 s.", "r²SCAN single point with band energies (14 atoms, 50 k-points, bands at 112 k-points): 13 s on 16 vCPUs (AMD EPYC).", "r²SCAN single point with Berry-phase polarisation, 19 runs (14 atoms): from 39 s (5×5×5 k-mesh) to 4.7 min (7×7×7 k-mesh) on 4 vCPUs (AMD EPYC), summing to 27 min.", "r²SCAN single point with Berry-phase polarisation, 9 runs (14 atoms, 7×7×7 k-mesh): 44 to 63 s each on 16 vCPUs (AMD EPYC), summing to 7.8 min.", "The learned potential PET-OMat, screening of polarisation-switching paths (14 atoms, 3 paths): 13 s on 4 vCPUs (Intel Xeon).", "Together these used 4.3 vCPU-hours."]}}